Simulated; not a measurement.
{"material": "Yb₃Si₅ on InP(110)", "family": "semiconductors under one contact", "design": {"semiconductor": "InP", "face": "(110)", "contact": "Yb3Si5"}, "name": "Yb₃Si₅ on InP(110)", "semiconductor": "InP", "semiconductor_face": "(110)", "contact": "Yb3Si5", "contact_structure": "AlB₂ type with ordered vacancies", "contact_space_group": "P-62m", "spin": "none, so any magnetic order is left out", "terminating_element": null, "segregated_element": null, "method": "Periodic cells of alternating semiconductor and contact, each with two interfaces and its own orientation of the contact, which takes the strain. The learned potential PET-MAD chose each cell's endings and arrangement. Our DFT code then relaxed all but the semiconductor's middle in r²SCAN (PAW, 480 eV). A barrier joins r²SCAN's Fermi level to the bulk's HSE06 band edges through the electrostatic potential in that middle, with spin–orbit coupling in the valence edge. It and the interface energy are means of the cell's two interfaces. The interface energy is against the bulk semiconductor and the strained contact, whose strain energy is r²SCAN's, at the chemical potentials given, which are in the middle of any range that is left free, and against the pure element for any added atoms. What any stress in that crystal adds to their difference is taken out. The comparison with measurements doesn't test that strain energy. The interface energy with no reservoir has each cell at the potentials that favour it least, of those that the two crystals allow. A relaxation has settled once its forces are under 0.12 eV/Å and the next step promises under 0.03 eV, or once they are under 0.35 eV/Å and two steps have gained under 0.03 eV.", "check_against_measurements": {"summary": "The calculated electron barriers were compared with 84 published values, for cleanly laid metals and a few silicides on 16 semiconductors, and their difference between two semiconductors under one contact was 0.42 eV off (root mean square), or 0.38 eV without two partly finished cases. Diamond, SiC, GaN and ZnO were then set aside, as their barriers had been 0.6 to 1.2 eV off in separate checks of changing the contact, and on the other eleven it was 0.30 eV off, against 0.58 eV for predicting none, with barriers that were 0.16 eV too low on average, and nearly 0.4 eV on ZnS, ZnTe and CdTe. The difference between two contacts on one III–V crystal was worse than predicting none, and so was that between two nitrides or other such compounds on Si or Ge. On Ge, counting a later comparison, six of the seven contacts that were calculated under 0.35 eV measure 0.49 to 0.60. The ordered alloys, InAs, GaSb, AlSb, AlP, BP, BAs, BeTe, CdSe, the polar faces of CdS, compound contacts on any of these but Si and Ge, hole barriers, interface energies and the effect of changing the face are unchecked.", "properties": {"electron barrier": {"bar": "missed, with an error in a change of 0.42 eV, against a bar of 0.40 and 1.50 for predicting no change, once two partly finished cases are counted", "least_change_taken_as_resolved": "0.45 eV"}}, "failed": {"a barrier's change between two contacts on one III–V crystal": "an error in a change of 0.22 eV, against a bar of 0.40 and 0.17 for predicting no change", "a barrier's change between two nitrides or other such compounds on Si or Ge": "an error in a change of 0.36 eV, against a bar of 0.40 and 0.26 for predicting no change"}}, "notes": ["every interface is clean and at 0 K; the search lets the outer 3 to 4 Å of each crystal mix, which for a reactive metal can take up most or all of the contact, as that may be only 11 Å thick", "the search is short and can miss the lowest arrangement, and the barriers have no image lowering or band bending", "the k-mesh is shifted to leave out the zone's centre, so states at a band's very edge aren't sampled; a negative barrier means that the Fermi level lies in the band, and its size is rough", "VASP supplied the band edges' small steps from the k-mesh to the true extrema, and the spin–orbit shift"], "caution": "Some of these results are doubtful; see the notes after them.", "electron_barrier_eV": 0.3, "hole_barrier_eV": 1.04, "hse06_band_gap_eV": 1.34, "interface_energy_J_per_m2": -0.19, "interface_energy_with_no_reservoir_J_per_m2": 0.39, "values_are": "means over the cells", "cells_without_a_result": 0, "barrier_standard_error_eV": 0.18, "barrier_standard_error_is": "from the difference between a cell's two interfaces", "chemical_potentials_against_the_elements_eV": {"In": -0.38, "P": -0.38, "Yb": -0.79, "Si": -0.47}, "cells": [{"contact_face": "(11-20)", "contact_strains_percent": [2.4, 1.4], "area_angstrom2": 98.6, "formula": "In46P51Si39Yb30", "electron_barrier_eV": 0.3, "hole_barrier_eV": 1.04, "interface_energy_J_per_m2": -0.19, "rough_electron_barriers_at_the_semiconductors_upper_and_lower_faces_from_the_field_in_its_middle_eV": [0.48, 0.12], "depth_of_the_deepest_atom_whose_bonding_differs_from_the_bulks_angstrom": 4.1, "k_mesh": [4, 2, 1], "largest_force_eV_per_angstrom": 0.052, "relaxation_settled": true, "thickest_mixed_layer_angstrom": 1.4, "contact_atoms": 69, "contact_atoms_over_3.6_angstrom_from_the_semiconductors": 39, "structure_from_the_learned_potential": {"lattice_angstrom": [[8.349, 0.0, 0.0], [0.0, 11.807, 0.0], [4.142, 1.497, 40.595]], "species": ["Si", "Si", "Si", "Si", "Si", "Si", "Si", "P", "P", "Si", "Si", "Yb", "Yb", "Yb", "Yb", "Yb", "Yb", "P", "P", "In", "In", "P", "P", "In", "P", "P", "In", "In", "P", "P", "In", "In", "In", "In", "P", "P", "In", "In", "In", "In", "P", "P", "P", "P", "In", "In", "In", "In", "P", "P", "P", "P", "In", "In", "In", "In", "P", "P", "P", "P", "In", "In", "In", "In", "P", "P", "P", "P", "In", "In", "In", "In", "P", "P", "P", "P", "In", "In", "In", "In", "P", "P", "P", "P", "In", "In", "In", "In", "P", "P", "P", "P", "P", "P", "In", "In", "In", "In", "P", "P", "In", "In", "P", "P", "In", "P", "P", "In", "In", "P", "Yb", "Yb", "Yb", "Yb", "Yb", "Yb", "Si", "Si", "Si", "P", "P", "Si", "Si", "Si", "Si", "Si", "Si", "Si", "Yb", "Yb", "Yb", "Yb", "Yb", "Yb", "Si", "Si", "Si", "Si", "Si", "Si", "Si", "Si", "Si", "Si", "Yb", "Yb", "Yb", "Yb", "Yb", "Yb", "Si", "Si", "Si", "Si", "Si", "Si", "Si", "Si", "Si", "Si", "Yb", "Yb", "Yb", "Yb", "Yb", "Yb"], "cartesian_positions_angstrom": [[6.272, 5.357, -14.677], [2.095, 5.336, -14.582], [6.275, 9.347, -14.624], [2.089, 1.521, -14.553], [6.262, 1.54, -14.54], [2.097, 9.217, -14.546], [6.268, 7.366, -13.498], [2.094, 11.32, -13.397], [6.269, 11.324, -13.351], [2.096, 3.441, -13.242], [6.27, 3.434, -13.206], [4.179, 9.352, -12.246], [0.007, 9.354, -12.242], [4.191, 5.47, -12.202], [8.346, 5.469, -12.203], [0.041, 1.38, -11.961], [4.146, 1.381, -11.958], [2.094, 7.508, -11.475], [6.273, 7.371, -11.269], [2.096, 5.788, -9.632], [6.273, 2.526, -9.646], [4.179, 10.689, -9.626], [0.014, 10.689, -9.624], [2.095, 2.466, -9.575], [4.155, 4.282, -9.453], [0.031, 4.281, -9.455], [2.096, 9.161, -9.352], [6.27, 9.205, -9.32], [2.093, 7.397, -7.404], [6.268, 7.478, -7.397], [4.285, 5.857, -7.323], [8.246, 5.853, -7.327], [4.189, 0.031, -7.287], [8.345, 0.031, -7.286], [6.268, 1.493, -7.264], [2.093, 1.44, -7.232], [2.087, 2.952, -5.218], [2.087, 8.855, -5.218], [6.262, 2.952, -5.218], [6.262, 8.855, -5.218], [0.0, 10.331, -5.218], [0.0, 4.428, -5.218], [4.174, 10.331, -5.218], [4.174, 4.428, -5.218], [4.174, 5.904, -3.131], [4.174, 0.0, -3.131], [0.0, 5.904, -3.131], [0.0, 0.0, -3.131], [2.087, 1.476, -3.131], [2.087, 7.38, -3.131], [6.262, 1.476, -3.131], [6.262, 7.38, -3.131], [6.262, 8.855, -1.044], [6.262, 2.952, -1.044], [2.087, 8.855, -1.044], [2.087, 2.952, -1.044], [4.174, 4.428, -1.044], [4.174, 10.331, -1.044], [0.0, 4.428, -1.044], [0.0, 10.331, -1.044], [0.0, 0.0, 1.044], [0.0, 5.904, 1.044], [4.174, 0.0, 1.044], [4.174, 5.904, 1.044], [6.262, 7.38, 1.044], [6.262, 1.476, 1.044], [2.087, 7.38, 1.044], [2.087, 1.476, 1.044], [2.087, 2.952, 3.131], [2.087, 8.855, 3.131], [6.262, 2.952, 3.131], [6.262, 8.855, 3.131], [0.0, 10.331, 3.131], [0.0, 4.428, 3.131], [4.174, 10.331, 3.131], [4.174, 4.428, 3.131], [4.174, 5.904, 5.218], [4.174, 0.0, 5.218], [0.0, 5.904, 5.218], [0.0, 0.0, 5.218], [2.087, 1.476, 5.218], [2.087, 7.38, 5.218], [6.262, 1.476, 5.218], [6.262, 7.38, 5.218], [6.256, 3.019, 7.231], [2.082, 2.933, 7.302], [2.081, 8.85, 7.31], [6.256, 8.853, 7.308], [8.346, 10.333, 7.312], [4.167, 10.332, 7.312], [4.141, 4.44, 7.331], [0.024, 4.439, 7.332], [6.252, 1.531, 9.283], [6.253, 7.326, 9.349], [8.316, 11.788, 9.411], [4.188, 11.783, 9.415], [4.13, 5.934, 9.42], [0.023, 5.932, 9.422], [2.08, 1.452, 9.425], [2.077, 7.467, 9.456], [6.25, 3.094, 11.311], [2.076, 3.118, 11.334], [8.118, 10.354, 11.547], [4.38, 10.344, 11.552], [6.253, 8.476, 11.638], [4.16, 4.592, 11.678], [8.342, 4.59, 11.68], [2.073, 8.755, 11.761], [6.248, 0.415, 12.466], [2.074, 1.074, 13.373], [4.183, 6.876, 13.926], [8.32, 6.874, 13.927], [4.182, 3.012, 14.21], [8.314, 3.012, 14.213], [0.131, 10.808, 14.37], [4.02, 10.808, 14.374], [2.076, 5.013, 15.311], [6.246, 5.012, 15.326], [6.246, 0.971, 15.335], [6.255, 8.937, 15.357], [2.081, 8.87, 15.48], [2.075, 1.128, 15.607], [6.236, 6.95, 16.593], [2.059, 6.895, 16.624], [6.241, 3.052, 16.638], [2.062, 3.138, 16.704], [6.237, 10.87, 16.692], [2.064, 10.902, 16.744], [4.188, 1.071, 17.837], [8.294, 1.07, 17.834], [4.176, 4.976, 17.8], [8.302, 4.977, 17.801], [4.148, 8.934, 17.806], [8.332, 8.933, 17.805], [6.242, 6.954, 18.956], [2.069, 6.941, 18.966], [6.244, 11.013, 19.031], [2.069, 11.061, 19.074], [6.246, 2.922, 19.019], [2.072, 2.886, 19.042], [6.235, 4.955, 20.177], [2.06, 4.945, 20.168], [6.235, 8.958, 20.146], [2.061, 8.957, 20.148], [4.153, 6.948, 21.348], [8.322, 6.948, 21.348], [4.151, 10.9, 21.333], [8.325, 10.901, 21.332], [4.154, 3.009, 21.339], [8.323, 3.008, 21.338], [6.239, 1.057, 22.398], [2.064, 1.044, 22.442], [6.241, 5.108, 22.583], [2.066, 5.083, 22.567], [6.244, 8.854, 22.524], [2.069, 8.791, 22.552], [6.231, 10.918, 23.687], [2.057, 10.863, 23.664], [6.238, 2.998, 23.685], [2.062, 2.997, 23.708], [4.165, 1.018, 24.88], [8.303, 1.017, 24.881], [4.159, 4.978, 24.878], [8.313, 4.979, 24.878], [4.206, 8.776, 24.805], [8.268, 8.78, 24.812]]}, "structure_relaxed_in_r2scan": {"lattice_angstrom": [[8.349, 0.0, 0.0], [0.0, 11.807, 0.0], [4.148, 1.428, 39.881]], "species": ["Si", "Si", "Si", "Si", "Si", "Si", "Si", "P", "P", "Si", "Si", "Yb", "Yb", "Yb", "Yb", "Yb", "Yb", "P", "P", "In", "In", "P", "P", "In", "P", "P", "In", "In", "P", "P", "In", "In", "In", "In", "P", "P", "In", "In", "In", "In", "P", "P", "P", "P", "In", "In", "In", "In", "P", "P", "P", "P", "In", "In", "In", "In", "P", "P", "P", "P", "In", "In", "In", "In", "P", "P", "P", "P", "In", "In", "In", "In", "P", "P", "P", "P", "In", "In", "In", "In", "P", "P", "P", "P", "In", "In", "In", "In", "P", "P", "P", "P", "P", "P", "In", "In", "In", "In", "P", "P", "In", "In", "P", "P", "In", "P", "P", "In", "In", "P", "Yb", "Yb", "Yb", "Yb", "Yb", "Yb", "Si", "Si", "Si", "P", "P", "Si", "Si", "Si", "Si", "Si", "Si", "Si", "Yb", "Yb", "Yb", "Yb", "Yb", "Yb", "Si", "Si", "Si", "Si", "Si", "Si", "Si", "Si", "Si", "Si", "Yb", "Yb", "Yb", "Yb", "Yb", "Yb", "Si", "Si", "Si", "Si", "Si", "Si", "Si", "Si", "Si", "Si", "Yb", "Yb", "Yb", "Yb", "Yb", "Yb"], "cartesian_positions_angstrom": [[6.266, 5.415, -14.657], [2.092, 5.48, -14.409], [6.267, 9.45, -14.39], [2.092, 1.523, -14.263], [6.266, 1.58, -14.274], [2.092, 9.263, -14.249], [6.265, 7.399, -13.383], [2.091, 11.317, -13.102], [6.266, 11.356, -13.108], [2.092, 3.545, -13.024], [6.266, 3.573, -13.05], [4.223, 9.353, -12.125], [-0.04, 9.353, -12.125], [4.24, 5.558, -12.144], [8.291, 5.558, -12.145], [0.024, 1.393, -12.001], [4.158, 1.394, -12.001], [2.091, 7.529, -11.61], [6.267, 7.371, -11.165], [2.09, 5.789, -9.748], [6.265, 2.56, -9.707], [4.173, 10.68, -9.62], [0.007, 10.68, -9.62], [2.09, 2.468, -9.636], [4.163, 4.302, -9.507], [0.017, 4.302, -9.508], [2.09, 9.145, -9.379], [6.265, 9.201, -9.268], [2.089, 7.374, -7.419], [6.264, 7.451, -7.369], [4.276, 5.823, -7.359], [8.251, 5.823, -7.36], [4.181, 0.043, -7.29], [8.346, 0.043, -7.29], [6.263, 1.51, -7.292], [2.089, 1.467, -7.25], [2.087, 2.952, -5.218], [2.087, 8.855, -5.218], [6.262, 2.952, -5.218], [6.262, 8.855, -5.218], [0.0, 10.331, -5.218], [0.0, 4.428, -5.218], [4.174, 10.331, -5.218], [4.174, 4.428, -5.218], [4.174, 5.904, -3.131], [4.174, 0.0, -3.131], [0.0, 5.904, -3.131], [0.0, 0.0, -3.131], [2.087, 1.476, -3.131], [2.087, 7.38, -3.131], [6.262, 1.476, -3.131], [6.262, 7.38, -3.131], [6.262, 8.855, -1.044], [6.262, 2.952, -1.044], [2.087, 8.855, -1.044], [2.087, 2.952, -1.044], [4.174, 4.428, -1.044], [4.174, 10.331, -1.044], [0.0, 4.428, -1.044], [0.0, 10.331, -1.044], [0.0, 0.0, 1.044], [0.0, 5.904, 1.044], [4.174, 0.0, 1.044], [4.174, 5.904, 1.044], [6.262, 7.38, 1.044], [6.262, 1.476, 1.044], [2.087, 7.38, 1.044], [2.087, 1.476, 1.044], [2.087, 2.952, 3.131], [2.087, 8.855, 3.131], [6.262, 2.952, 3.131], [6.262, 8.855, 3.131], [0.0, 10.331, 3.131], [0.0, 4.428, 3.131], [4.174, 10.331, 3.131], [4.174, 4.428, 3.131], [4.174, 5.904, 5.218], [4.174, 0.0, 5.218], [0.0, 5.904, 5.218], [0.0, 0.0, 5.218], [2.087, 1.476, 5.218], [2.087, 7.38, 5.218], [6.262, 1.476, 5.218], [6.262, 7.38, 5.218], [6.257, 2.991, 7.277], [2.083, 2.916, 7.342], [2.082, 8.833, 7.351], [6.257, 8.831, 7.353], [8.344, 10.334, 7.346], [4.171, 10.334, 7.345], [4.146, 4.435, 7.353], [0.02, 4.436, 7.353], [6.253, 1.522, 9.356], [6.253, 7.341, 9.426], [8.311, 11.748, 9.503], [4.195, 11.749, 9.502], [4.143, 5.91, 9.481], [0.014, 5.911, 9.481], [2.078, 1.437, 9.472], [2.079, 7.445, 9.498], [6.249, 3.092, 11.418], [2.074, 3.105, 11.402], [8.14, 10.336, 11.698], [4.358, 10.337, 11.698], [6.249, 8.446, 11.792], [4.157, 4.588, 11.788], [8.341, 4.589, 11.788], [2.074, 8.672, 11.881], [6.247, 0.421, 12.522], [2.07, 1.082, 13.347], [4.187, 6.828, 13.994], [8.303, 6.829, 13.996], [4.123, 2.995, 14.259], [8.366, 2.995, 14.258], [0.132, 10.882, 14.427], [4.007, 10.882, 14.426], [2.071, 4.994, 15.19], [6.245, 4.977, 15.182], [6.244, 0.969, 15.275], [6.244, 8.975, 15.265], [2.069, 8.976, 15.408], [2.07, 1.13, 15.561], [6.24, 6.969, 16.41], [2.065, 6.93, 16.464], [6.242, 3.036, 16.536], [2.067, 3.155, 16.656], [6.242, 10.862, 16.672], [2.067, 10.914, 16.721], [4.197, 1.079, 17.633], [8.287, 1.079, 17.632], [4.187, 4.996, 17.647], [8.296, 4.996, 17.648], [4.15, 8.948, 17.652], [8.333, 8.948, 17.652], [6.242, 6.958, 18.743], [2.068, 6.963, 18.802], [6.242, 11.172, 19.01], [2.068, 11.249, 19.038], [6.241, 2.886, 18.895], [2.067, 2.786, 18.968], [6.241, 4.977, 19.997], [2.066, 4.928, 19.959], [6.241, 8.98, 19.893], [2.066, 9.026, 19.912], [4.158, 6.964, 20.99], [8.324, 6.964, 20.99], [4.155, 10.809, 21.118], [8.326, 10.809, 21.118], [4.174, 3.094, 21.113], [8.306, 3.094, 21.114], [6.24, 1.051, 21.929], [2.066, 1.051, 21.884], [6.241, 6.613, 23.102], [2.066, 5.208, 22.349], [6.24, 8.835, 22.242], [2.066, 8.69, 22.287], [6.24, 10.941, 23.292], [2.066, 10.895, 23.204], [6.24, 3.034, 23.267], [2.066, 2.983, 23.26], [4.18, 1.03, 24.426], [8.3, 1.03, 24.426], [4.179, 4.861, 24.542], [8.301, 4.861, 24.542], [4.186, 8.877, 24.4], [8.294, 8.878, 24.4]]}}], "notes_on_the_results": {"notes": ["in cell 1 the two interfaces together are rich in the semiconductor's anions, as the search could choose among a face's endings and add atoms; a real contact with fewer to draw on could have another barrier", "a negative interface energy may mean that the two crystals gain by reacting, or may come from where a free chemical potential was put in its range. The barrier is that of the arrangements found, and another search could give a different one", "the search could add or remove atoms at the chemical potentials given, as if from a reservoir, and the interface energy includes what that gained; had the two crystals been their only source, with pure elements left over, the same cells would give 0.39 J/m², or less if those elements reacted in turn", "the learned potential has this contact's own cell up to 6% from r²SCAN's, so its choice of cells is less sure"]}, "run_times": ["structure search with the learned potential PET-MAD (166 atoms): 717 s on 16 vCPUs (AMD EPYC).", "r²SCAN relaxation in our DFT code (166 atoms): 3,274 s on 16 vCPUs (AMD EPYC).", "r²SCAN single point in our DFT code (166 atoms): 1,677 s on 16 vCPUs (AMD EPYC).", "r²SCAN relaxation of the bulk contact, strained and unstrained, in our DFT code (8 atoms): 95 s on 4 vCPUs (AMD EPYC)."]}